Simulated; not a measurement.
{"formula": "Fe(SO4)F", "space_group": "C2/c", "property": "barrier to an ion's migration", "of": {"ion": "F", "charge": -1, "mechanism": "vacancy", "path": "the easiest"}, "method": {"name": "r²SCAN+U (U = 2.5 eV on Fe) in a supercell, on paths from nudged elastic bands in the learned potential PET-OMat", "program": "The DFT code, with UPET 0.3.1 and ASE 3.30 for the paths", "known_error": "For halide vacancies in seven simple salts in our tests, plain r²SCAN missed measured barriers by about 0.15 eV on average, and made the fluorides' too low; the highest of those barriers is about 1.0 eV; none of those tests was on a magnet."}, "notes": ["The barrier is the least energy, above the lowest form of one isolated vacancy, at which the hops that were found join into an endless path. The energy to make the vacancy, its binding to other defects, and zero-point motion are left out.", "The supercell has 112 atoms and repeats every 10.2 Å, with the crystal's lattice held. The vacancy is made by removing F⁻, against a uniform background charge, so no polaron goes with it.", "The potential's own figures and the size corrections come from structures that the learned potential PET-OMat relaxed and DFT didn't. The potential was trained on PBE, and has no notion of charge.", "Each energy has its own size correction, for the strain between the defect and its periodic copies, which the potential finds in a cell of 224 atoms.", "Within one search, any second potential only recalculates the energies, with no atom moved, and its figures aren't given here.", "The search follows a limited number of forms and hops, and can miss a lower path.", "Fixed settings of the search for hops, unless a run says otherwise: BFGS relaxes the defect's forms to 0.015 eV/Å or for 150 steps, whichever comes first. Each hop is first relaxed halfway along, in up to 5 of the roomiest ways past the atoms in between. Only hops that may bear on a barrier, and a few more, get a band, by one of those ways. Another way gets one only if its middle lies below that band's top, so a lower way can be missed. A band starts with 5 to 9 images between its ends, and has springs of 1 eV/Å² and the improved tangent. FIRE moves it to 0.3 eV/Å or for 25 steps, and then, with its top image climbing and looser limits for the others, to 0.04 eV/Å or for 80 steps. A band that passes a resting place is split there. A top image that hasn't settled is then moved on its own, by BFGS. A hop is given up if its ends relax to other places, if over 0.12 eV/Å is left on its top image, or if an atom jumps over 2.2 Å between images. In a larger cell BFGS relaxes each form and saddle to 0.01 eV/Å or for 110 steps, with a saddle kept from moving along its unstable mode, or along its band if none is found. It counts as lost there if its fastest atom's distance to one of its 4 nearest neighbours changes by over 0.3 Å. Any band still running 120 minutes into the search is stopped, and so is any relaxation at 180 minutes.", "Fixed settings of the denser bands in PET-OMat: up to 12 hops that still have no saddle, and may decide the easiest path or the barrier that was asked for, get such bands from two starts, and keep the lower. Those have 7 to 35 images between their ends, whatever number the run has set, and springs of 5 eV/Å². FIRE moves them whole for up to 250 steps, and only then do their top images climb, by BFGS. They are given up 220 minutes into the search, and in this potential the search's other two limits on time are 180 minutes longer than usual.", "Fixed settings of DFT's correction of a hop: it takes up to 10 quasi-Newton steps, which start from the potential's force constants and move no atom over 0.2 Å. They end once the next is predicted to change the energy by under 0.02 eV, or 0.06 after the last that is allowed, and that change is added. A saddle whose first forces reach 0.15 eV/Å (rms) is also tested by a step off it, if any step is left.", "The remaining notes are on the crystal's structure and ground state.", "In our tests on oxides, the gap in r²SCAN with a U missed measured ones by 0.5 eV on average, and was about as often too wide as too narrow.", "r²SCAN+U can choose the wrong magnetic order, or give one to a crystal that really has none."], "values": {"barrier_eV": 2.7, "path_crosses_the_crystal": "along c", "hops_calculated_in_DFT": [{"between": "two F sites", "length_Å": 4.36, "direction": "in the bc plane", "saddle_above_the_lowest_form_eV": 2.7}], "neighbours_of_the_moving_ion": {"at_the_limiting_saddle": "2 Fe at 2.08 to 2.11 Å and 4 O at 2.45 to 2.51 Å", "nearest_other_atom_there": "O at 3.28 Å", "nearest_Fe_there_had_they_not_moved": "2.55 Å", "nearest_Fe_when_it_is_on_its_lattice_site": "2 at 1.94 Å"}, "size_correction_in_the_barrier_eV": -0.08, "by_the_learned_potential_alone": {"barrier_eV": null, "energies_along_the_limiting_hop_without_size_correction_eV": [0.0, 0.22, 1.06, 2.16, 2.73, 2.22, 1.11, 0.13, 0.01], "limiting_hop_bows_by_Å": 0.2}}, "structure": {"cell": {"a": 7.344, "b": 7.092, "c": 7.334, "beta": 119.64}, "sites": [["Fe", "4c", 0.25, 0.25, 0], ["S", "4e", 0, 0.1351, 0.25], ["O", "8f", 0.0975, 0.259, 0.1618], ["O", "8f", 0.1616, 0.0173, 0.4186], ["F", "4e", 0, 0.6665, 0.25]], "relaxed_in": "r²SCAN+U (U = 2.5 eV on Fe)", "starting_structure": "a calculated one from the Materials Project"}, "ground_state": {"method": "r²SCAN+U", "program": "dft", "energy_above_hull_meV_per_atom": 0, "magnetic_order": "antiferromagnetic"}, "notes_on_the_results": {"notes": ["The supercell's net moment is 0.0 μB with the vacancy at rest, and 0.0 at the saddle. Each was started from one pattern of spins, and other states of the spins or orbitals, which weren't searched, could shift the barrier.", "On the potential's vacancy and saddle, r²SCAN+U found forces of 0.07 eV/Å (rms). Relaxing them in r²SCAN+U moved atoms by up to 0.07 Å. That took 1 step for the vacancy and 1 step for the saddle.", "Of 4 candidate hops, the potential has a finished band for each. With no correction for the cell's size, it has the limiting hop's top at 2.73 eV. The lowest hops that this calculation left to the potential are one of 3.87 Å, with its top at 2.15 eV; one of 5.10 Å along ⟨110⟩, at 3.24 eV; one of 5.99 Å in the bc plane, at 4.05 eV.", "Joining hops into one network in all three directions takes 3.38 eV, by a calculation that rests partly on structures which only the potential relaxed.", "The potential's own barrier has no value, since the top of a hop that may decide the barrier changes from 2.15 to 4.90 eV between supercells of 112 and 224 atoms. Taken as they stand, its energies give 2.65 eV. PET-OMat learned the oxides and fluorides of Fe with a Hubbard U. PET-OMat takes no spins as input, and learned mostly from parallel ones."]}, "run_times": {"this_property": ["The learned potential PET-OMat, relaxations and nudged elastic bands for a vacancy's hops, then single points of the smaller cell in MACE-MPA-0 (111 atoms, at least 4 paths, minima and saddles relaxed again with 223 atoms): 13 min on 16 vCPUs (AMD EPYC).", "The learned potential PET-OMat, finite-difference Hessian to precondition DFT's steps, 2 runs (111 atoms): 2.1 min each on 4 vCPUs (AMD EPYC).", "r²SCAN+U single point, 4 runs (111 atoms, 1 k-point, spin-polarised, charged cell): 24 to 42 s each on 16 vCPUs (Intel Xeon), summing to 2.1 min.", "Together these used 4.3 vCPU-hours."]}}